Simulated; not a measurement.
{"defect": "interstitial H", "place": "0.4 Å into the ZnO from interface 2, ZnO(11-20) over amorphous Al₂O₃", "stack": "amorphous Al₂O₃ on ZnO(11-20)", "series": ["interstitial H in a stack of amorphous Al₂O₃ on ZnO(11-20), by its depth at interface 2, ZnO(11-20) over amorphous Al₂O₃"], "model": "The clean cell has 253 atoms and is 11.2 × 10.4 Å in the plane. It repeats 13 Å of ZnO and 12 Å of amorphous Al₂O₃, with no vacuum. The periodic stack has 13 Å of ZnO(11-20), at its own lattice, and 12 Å of amorphous Al₂O₃, with two abrupt interfaces and no hydrogen. The glass was melted and quenched between the crystal's faces, with springs to keep the crystal whole, on the learned potential NEP89, and then annealed on the learned potential PET-MAD, while a restraint kept the layers from polarising along the normal. This one was chosen from 8 that r²SCAN relaxed, by their energies, gaps, built-in fields and odd coordinations. r²SCAN aged it by keeping whichever of 210 local disturbances lowered it without ordering the glass further, and relaxed its atoms and its period. One that lowered it by 0.3 eV, at rough settings, wasn't kept. It is one model of many possible local structures. The disorder of so small a cell leaves a built-in field of about 0.7 V/nm in the film, in HSE06, which shifts its levels with depth.", "method": "Plane-wave PAW DFT in our DFT code, with waves that fade out about a cutoff of 510 eV and end at 561, the one k-point (¼, ¼, ¼) and 0.01 eV of Gaussian smearing. The meta-GGA r²SCAN and the screened hybrid HSE06 each relaxed all the atoms, at a fixed lattice. The learned potential PET-MAD, which knows no charge, relaxed 154 starts near this site and proposed 32 forms. Rough neutral single points, and then the relaxed states' orbitals, suggested which charges could be stable with the Fermi level between about -0.6 and 4.1 eV on HSE06's scale below. No charge past ±4 was tried, nor past ±2 in a cell that differs from the clean one only by an O atom or an added H. r²SCAN relaxed the likeliest forms, and some that were built by rule, with the charge +1, 0 or −1. In each charge that it held, it also relaxed any new form among the lowest two that another learned potential found from those forms and 32 or more distortions. That search had two rounds, whose starts and forms are counted together, repeats included. The second had more and other distortions, and handed up to twice as many forms to r²SCAN. HSE06 relaxed the lowest of them and further starts, with the charge +1, 0 or −1. Each charge's lowest state was then solved again, in every functional, with a free spin and a search for lower electronic states. A charge counts only if it stays at the defect. Its periodic images are removed by this study's own solution of Komsa and Pasquarello's model, with a Gaussian charge and a fitted dipole between layers of calculated permittivity, lined up at the far atoms. As a check, HSE06 relaxed each state again in a cell of twice the area, without that search. A layer's band edges are calculated apart, in the same functional on a k-mesh, and lined up by the potential at its inner atoms. They are the bulk material's, and lack a thin layer's confinement, though a monolayer's are those of the lone sheet. A crystal's have r²SCAN's shift from spin–orbit coupling, which nothing else has, and a glass's lie in the tails of its bands. No energy has vibrations or temperature.", "known_errors": "Against 10 measured levels of dangling bonds at Si and SiC under SiO₂, HSE06 was 0.58 eV off on average (28% of the gap). That failed our check, as it did no better between like cases than predicting no change. On Si its +1/0 levels were on average 0.31 eV too low (28%), and its 0/−1 levels 0.13 eV too high (12%). On SiC those of a C adatom over a second-layer C, which may not be the measured centre, were 2.01 eV too high (62%). Against 46 measured levels of main-group defects in bulk crystals, placed in the middle of such stacks' channels, HSE06 gave a value for 43, and was 0.13 eV off on average (7% of the gap). That missed our marks, but beat predicting no change between like cases. Against 24 measured levels of transition metals placed likewise, HSE06 was 0.18 eV off on average (13% of the gap). That passed our check. Against 9 measured levels in insulators, which are less surely assigned, HSE06 gave a value for 7, and was 0.54 eV off on average (8% of the insulator's calculated gap), mostly too low. That missed our marks, but beat predicting no change between like cases. Against 36 measured valence offsets at insulators, HSE06 was 0.73 eV off on average (36% of their size), mostly too low. That missed our marks, but beat predicting no change between like cases. HSE06's isotropic hyperfine couplings were a median of 22% from 9 measured ones. That missed our marks, but beat predicting no change between like cases. This stack's HSE06 barrier for holes from ZnO into amorphous Al₂O₃, as a mean over its interfaces, is 0.93 eV (85%) under the median of 2 laboratories' measurements. A 4×4 k-mesh moved r²SCAN's formation energies of seven defects by up to 0.03 eV (about 1%) in a stack on Si that is 12 Å wide, and a Si vacancy's by 0.18 eV (about 5%) in one of 11 Å. The search for forms had one round unless the method says two, and it can miss a lower one, above all in a glass. After one round, a harder search put some charge over 0.1 eV lower in r²SCAN in 18 of 70 random defects, by 0.55 eV on average (19% of those formation energies) and up to 1.3. After two, a third round did so in 8 of 50 others, by 0.47 eV on average (23% of those formation energies) and up to 1.0. A state with fewer than two unpaired electrons had our DFT code's light search for lower electronic states, and its standard one lowered none of 180 such states. In 139 defects, VASP's r²SCAN levels on the same structures differed by 0.02 eV on average (0.8% of the first layer's HSE06 gap).", "notes": ["In charge 0 the atoms ended in different forms in HSE06 and r²SCAN, so part of their difference is one of structure.", "In HSE06's charge 0 the H is no atom or hydride, but still a proton on an anion, and each electron beyond charge +1 lies on the stack's own atoms beside it.", "A cell of twice the area moves HSE06's energy of charge −1 by -0.19 eV, so the values aren't converged to better than that.", "In charge +1 it lies 1.9 Å into the ZnO from interface 2, ZnO(11-20) over amorphous Al₂O₃.", "In charge −1 it lies 1.5 Å into the ZnO from interface 2, ZnO(11-20) over amorphous Al₂O₃.", "At a level outside the gap of ZnO, one of the two charges would in time give its carrier to those bands. It stays at the defect here, since this thin cell's gap is wider or its own atoms hold it."], "conventions": "Edges, levels and orbitals count from each functional's own valence edge of ZnO, where that layer comes nearest to the defect. A formation energy has the Fermi level there, and exchanges atoms with H₂ molecules. Atoms keep their numbers in the clean stack. The near atoms' places count from the defect's centre, with z across the layers. Each is at its periodic image nearest that, so a bond may cross the cell's edge. An IAO charge is an atom's charge in our DFT code's intrinsic atomic orbitals. A distortion includes any shift of whole layers against each other, which so small a cell can exaggerate.", "band_edges_eV": {"HSE06": {"ZnO": {"valence": 0.0, "conduction": 2.52}, "amorphous Al₂O₃": {"valence": -0.61, "conduction": 4.83}}, "HISS": {"ZnO": {"valence": 0.0, "conduction": 3.44}, "amorphous Al₂O₃": {"valence": -0.69, "conduction": 5.81}}, "TASK": {"ZnO": {"valence": 0.0, "conduction": 2.21}, "amorphous Al₂O₃": {"valence": -0.8, "conduction": 5.32}}, "r²SCAN": {"ZnO": {"valence": 0.0, "conduction": 1.24}, "amorphous Al₂O₃": {"valence": -0.69, "conduction": 3.68}}, "G₀W₀ from HSE06, in the bulk crystal, on HSE06's scale, with no like correction to the defect's levels": {"known_error": "G₀W₀'s edges aren't shown to be better than the hybrids'. It has no vertex terms or vibrations, its gap of Si is 1.41 eV, or 26% over the 1.12 measured at room temperature, and a start from r²SCAN made seven crystals' gaps 6 to 15% narrower.", "ZnO": {"valence": -1.18, "conduction": 2.63}}}, "lowest held charges as the Fermi level rises through the gap of ZnO": {"HSE06": ["+1"], "HISS": ["+1"], "TASK": ["+1", "−1"], "r²SCAN": ["+1"]}, "charge_transition_levels": [{"charges": "+1/0", "eV": {"HSE06": 4.24, "HISS": 5.0, "TASK": 3.43, "r²SCAN": 3.95}, "against ZnO": {"over the conduction edge": ["HSE06", "HISS", "TASK", "r²SCAN"]}, "in_HSE06": {"both_charges_can_be_the_lowest": false, "mass_weighted_distortion_angstrom_root_u": 13.7, "note": "The two charges differ in their bonds, so the distortion and any relaxation energy include that rebonding, which may have a barrier.", "from the edges of ZnO, eV": {"over_valence": 4.24, "under_conduction": -1.72}, "from the edges of amorphous Al₂O₃, eV": {"over_valence": 4.84, "under_conduction": 0.59}, "at the fixed atoms of charge 0": {"vertical_level_eV": 1.52, "relaxation_energy_eV": 2.72}, "eV in a cell of twice the area": 4.23}}, {"charges": "+1/−1", "eV": {"HSE06": 3.15, "HISS": 3.77, "TASK": 2.12, "r²SCAN": 2.09}, "against ZnO": {"over the conduction edge": ["HSE06", "HISS", "r²SCAN"], "in the gap": ["TASK"]}, "in_HSE06": {"both_charges_can_be_the_lowest": true, "mass_weighted_distortion_angstrom_root_u": 13.2, "note": "The two charges differ in their bonds, so the distortion and any relaxation energy include that rebonding, which may have a barrier.", "from the edges of ZnO, eV": {"over_valence": 3.15, "under_conduction": -0.62}, "from the edges of amorphous Al₂O₃, eV": {"over_valence": 3.75, "under_conduction": 1.69}, "eV in a cell of twice the area": 3.06}}, {"charges": "0/−1", "eV": {"HSE06": 2.05, "HISS": 2.53, "TASK": 0.82, "r²SCAN": 0.23}, "against ZnO": {"in the gap": ["HSE06", "HISS", "TASK", "r²SCAN"]}, "in_HSE06": {"both_charges_can_be_the_lowest": false, "mass_weighted_distortion_angstrom_root_u": 5.5, "note": "The two charges differ in their bonds, so the distortion and any relaxation energy include that rebonding, which may have a barrier.", "from the edges of ZnO, eV": {"over_valence": 2.05, "under_conduction": 0.47}, "from the edges of amorphous Al₂O₃, eV": {"over_valence": 2.66, "under_conduction": 2.78}, "at the fixed atoms of charge −1": {"vertical_level_eV": 0.09, "relaxation_energy_eV": 1.96}, "eV in a cell of twice the area": 1.89}}], "U = E(q+1) + E(q−1) − 2E(q), in eV, by q": {"0": {"HSE06": -2.18, "HISS": -2.47, "TASK": -2.61, "r²SCAN": -3.71}}, "charge_states": [{"charge": "+1", "formation_energy_eV": {"HSE06": -2.6, "HISS": -3.19, "r²SCAN": -1.58}, "in_HSE06": {"net_spin_moment_mu_B": 0, "atoms": [{"atom": "H254", "bonds_angstrom": {"O216": 0.967}, "iao_charge": 0.33}], "new_bonds_angstrom": {"O216–H254": 0.97}, "largest_move_of_a_host_atom_angstrom": {"within 5 Å": 0.48, "beyond": 0.06}, "included_correction_for_periodic_images_eV": 0.11, "near_atoms_angstrom": {"O228": [-0.07, -0.51, 0.18], "Al161": [-1.29, -0.47, -1.22], "Zn5": [1.95, -0.4, 0.19], "Zn15": [-0.9, -0.06, 1.93], "Zn3": [-0.05, 2.26, -0.18], "O225": [-1.51, 1.37, -1.2], "O208": [2.01, 1.58, 0.2], "Zn4": [0.02, -2.63, 0.41], "O112": [-0.87, 1.91, 1.83], "O182": [-1.25, -2.35, -1.0], "O197": [2.53, -1.38, -1.38], "O213": [-1.01, -0.97, -2.98], "O124": [-3.12, -0.79, -1.23], "O97": [-2.76, -0.77, 1.95], "Al141": [2.49, 2.15, -1.42], "O126": [1.12, 3.19, -1.59], "H254": [0.28, 3.66, 1.51], "O216": [0.07, 4.22, 0.75]}}, "change of HSE06's formation energy in a cell of twice the area, eV": -0.01, "higher_forms_without_the_electronic_search": {"HSE06": [{"eV_higher": 0.18, "net_spin_moment_mu_B": 0, "new_bonds_angstrom": {"Zn4–O190": 2.2, "Zn4–O216": 2.09, "O228–H254": 0.97}, "broken_bonds_angstrom": {"Zn4–O228": 3.26}}], "r²SCAN": [{"eV_higher": 0.15, "net_spin_moment_mu_B": 0, "new_bonds_angstrom": {"Zn4–O190": 2.2, "Zn4–O216": 2.1, "O228–H254": 0.97}, "broken_bonds_angstrom": {"Zn4–O228": 3.26}}, {"eV_higher": 0.58, "net_spin_moment_mu_B": 0, "new_bonds_angstrom": {"O95–H254": 1.0}, "broken_bonds_angstrom": {"Zn16–O95": 2.83}}, {"eV_higher": 0.73, "net_spin_moment_mu_B": 0, "new_bonds_angstrom": {"Zn16–O112": 2.13, "O107–H254": 0.97}, "broken_bonds_angstrom": {"Zn3–O112": 2.66, "Zn16–O107": 3.09}}, {"eV_higher": 0.77, "net_spin_moment_mu_B": 0, "new_bonds_angstrom": {"Zn6–O126": 2.11, "O245–H254": 0.97}, "broken_bonds_angstrom": {"Zn3–O126": 2.62, "Zn6–O245": 3.01, "Al147–O231": 2.59}}, {"eV_higher": 1.02, "net_spin_moment_mu_B": 0, "new_bonds_angstrom": {"O84–H254": 0.96}, "broken_bonds_angstrom": {"Zn20–O84": 3.03}}, {"eV_higher": 1.06, "net_spin_moment_mu_B": 0, "new_bonds_angstrom": {"O107–H254": 0.97}, "broken_bonds_angstrom": {"Zn20–O107": 2.79}}]}}, {"charge": "0", "formation_energy_eV": {"HSE06": 1.64, "HISS": 1.81, "r²SCAN": 2.37}, "in_HSE06": {"net_spin_moment_mu_B": 1, "atoms": [{"atom": "H254", "bonds_angstrom": {"O228": 0.973}, "iao_charge": 0.22}, {"atom": "Zn3", "bonds_angstrom": {"O216": 1.921, "O228": 2.037, "O126": 2.083, "O112": 2.137, "O208": 2.276}, "iao_charge": 1.5, "iao_charge_in_the_clean_stack": 1.51}, {"atom": "O225", "bonds_angstrom": {"Al169": 1.792, "Al161": 1.917, "Al163": 2.06}, "bond_angles_degrees": [107.9, 124.3, 127.8], "iao_charge": -0.89, "iao_charge_in_the_clean_stack": -1.0}, {"atom": "Zn4", "bonds_angstrom": {"O182": 1.933, "O107": 1.96, "O245": 1.964}, "bond_angles_degrees": [106.0, 116.4, 132.4], "iao_charge": 1.32, "iao_charge_in_the_clean_stack": 1.48}, {"atom": "O228", "bonds_angstrom": {"H254": 0.973, "Al161": 1.75, "Zn3": 2.037}, "bond_angles_degrees": [108.4, 110.8, 140.4], "iao_charge": -0.92, "iao_charge_in_the_clean_stack": -1.25}, {"atom": "Zn5", "bonds_angstrom": {"O197": 1.902, "O106": 1.928, "O208": 1.956}, "bond_angles_degrees": [104.0, 118.9, 128.1], "iao_charge": 1.37, "iao_charge_in_the_clean_stack": 1.49}, {"atom": "Zn15", "bonds_angstrom": {"O90": 1.947, "O112": 1.953, "O97": 1.964}, "bond_angles_degrees": [109.2, 112.2, 115.4], "iao_charge": 1.27, "iao_charge_in_the_clean_stack": 1.46}], "new_bonds_angstrom": {"Zn3–O228": 2.04, "Al163–O225": 2.06, "O228–H254": 0.97}, "broken_bonds_angstrom": {"Zn3–O225": 3.33, "Zn4–O228": 3.45, "Zn5–O228": 3.0, "Zn15–O228": 2.81}, "largest_move_of_a_host_atom_angstrom": {"within 5 Å": 1.52, "beyond": 0.3}, "hirshfeld_spins": {"Zn15": 0.19, "Zn4": 0.16, "Zn5": 0.13, "H254": 0.07}, "hyperfine_couplings_MHz": [{"atom": "Zn15", "isotope": "Zn-67", "isotropic": 185.5, "principal_values": [176.4, 177.7, 202.5]}, {"atom": "Zn4", "isotope": "Zn-67", "isotropic": 99.7, "principal_values": [90.6, 93.1, 115.5]}, {"atom": "Zn5", "isotope": "Zn-67", "isotropic": 73.0, "principal_values": [66.2, 67.5, 85.3]}, {"atom": "O228", "isotope": "O-17", "isotropic": -50.9, "principal_values": [-71.5, -41.0, -40.3]}], "localised_orbitals": [{"eV": 1.98, "spin": "up", "filling": 1.0, "share_on_the_near_atoms": 0.71, "largest_shares": {"H254": 0.16, "Zn15": 0.14, "Zn4": 0.13, "Zn5": 0.09}}], "included_correction_for_periodic_images_eV": -0.01, "near_atoms_angstrom": {"H254": [0.0, 0.0, 0.0], "O228": [-0.39, 0.67, -0.58], "Zn15": [-0.82, -0.12, 2.08], "Al161": [-1.43, -0.07, -1.78], "Zn5": [2.24, -0.44, 0.33], "O182": [-1.05, -1.97, -1.01], "Zn3": [0.12, 2.51, 0.13], "Zn4": [0.05, -2.59, 0.45], "O208": [2.16, 1.51, 0.28], "O112": [-0.81, 1.83, 1.93], "O197": [2.5, -1.39, -1.3], "O97": [-2.67, -0.76, 1.94], "O124": [-3.11, -0.64, -1.38], "O225": [-1.82, 1.68, -2.45], "Al141": [2.47, 2.1, -1.37], "O213": [-1.09, -1.0, -3.23], "O126": [1.14, 3.15, -1.57], "O106": [2.96, -0.84, 2.07], "O90": [0.09, -0.83, 3.65], "O245": [1.88, -3.3, 0.51], "O107": [-0.88, -3.37, 1.99], "Al169": [-3.18, 2.35, -1.48], "O216": [-0.01, 4.4, 0.47], "Al163": [-0.88, 2.69, -3.98]}}, "change of HSE06's formation energy in a cell of twice the area, eV": -0.02}, {"charge": "−1", "formation_energy_eV": {"HSE06": 3.7, "HISS": 4.34, "r²SCAN": 2.6}, "in_HSE06": {"net_spin_moment_mu_B": 0, "atoms": [{"atom": "H254", "bonds_angstrom": {"Zn5": 1.738, "Zn4": 1.752, "Zn15": 1.821}, "bond_angles_degrees": [113.2, 117.0, 121.5], "iao_charge": -0.62}, {"atom": "Zn3", "bonds_angstrom": {"O216": 1.938, "O228": 1.94, "O126": 2.125, "O112": 2.223}, "bond_angles_degrees": [78.2, 81.5, 92.9, 110.4, 158.7, 168.7], "iao_charge": 1.5, "iao_charge_in_the_clean_stack": 1.51}, {"atom": "O225", "bonds_angstrom": {"Al169": 1.792, "Al163": 1.975, "Al161": 2.043}, "bond_angles_degrees": [103.4, 125.9, 130.6], "iao_charge": -0.89, "iao_charge_in_the_clean_stack": -1.0}, {"atom": "Zn4", "bonds_angstrom": {"H254": 1.752, "O182": 1.938, "O107": 1.96, "O245": 1.978}, "bond_angles_degrees": [94.0, 98.8, 101.8, 106.7, 114.5, 132.9], "iao_charge": 1.46, "iao_charge_in_the_clean_stack": 1.48}, {"atom": "O228", "bonds_angstrom": {"Al161": 1.711, "Zn3": 1.94, "Zn15": 2.084}, "bond_angles_degrees": [99.1, 125.6, 133.5], "iao_charge": -1.17, "iao_charge_in_the_clean_stack": -1.25}, {"atom": "Zn5", "bonds_angstrom": {"H254": 1.738, "O197": 1.946, "O208": 1.953, "O106": 2.014}, "bond_angles_degrees": [87.4, 99.7, 113.5, 116.7, 116.7, 118.7], "iao_charge": 1.47, "iao_charge_in_the_clean_stack": 1.49}], "new_bonds_angstrom": {"Zn3–O228": 1.94, "Zn4–H254": 1.75, "Zn5–H254": 1.74, "Zn15–H254": 1.82, "Al163–O225": 1.97}, "broken_bonds_angstrom": {"Zn3–O225": 3.18, "Zn4–O228": 3.46, "Zn5–O228": 2.9}, "largest_move_of_a_host_atom_angstrom": {"within 5 Å": 1.43, "beyond": 1.38}, "localised_orbitals": [{"eV": 0.51, "spin": "both", "filling": 1.0, "share_on_the_near_atoms": 0.71, "largest_shares": {"O228": 0.17, "H254": 0.14, "O112": 0.07, "O90": 0.07}}], "included_correction_for_periodic_images_eV": 0.07, "near_atoms_angstrom": {"O228": [-0.65, 0.65, -0.27], "H254": [0.55, -1.09, 1.09], "Zn15": [-0.78, -0.01, 1.7], "Zn5": [1.97, -0.45, 0.33], "Al161": [-1.36, -0.11, -1.62], "Zn3": [0.02, 2.45, 0.05], "O182": [-1.07, -2.05, -0.99], "O208": [2.13, 1.5, 0.28], "Zn4": [0.07, -2.65, 0.46], "O112": [-0.85, 1.92, 2.03], "O197": [2.48, -1.41, -1.29], "O97": [-2.64, -0.77, 1.91], "O124": [-3.09, -0.67, -1.39], "O213": [-1.02, -0.97, -3.16], "O225": [-1.77, 1.7, -2.47], "Al141": [2.47, 2.07, -1.36], "O106": [2.96, -0.83, 2.04], "O126": [1.15, 3.12, -1.61], "O245": [1.9, -3.39, 0.51], "O107": [-0.89, -3.43, 1.98], "Al169": [-3.12, 2.33, -1.47], "O216": [-0.02, 4.35, 0.43], "Al163": [-0.87, 2.67, -3.94]}}, "change of HSE06's formation energy in a cell of twice the area, eV": -0.19, "higher_forms_without_the_electronic_search": {"r²SCAN": [{"eV_higher": 0.92, "net_spin_moment_mu_B": 0, "new_bonds_angstrom": {"Zn14–H254": 1.76, "Zn22–H254": 1.82, "Zn32–H254": 1.89}}, {"eV_higher": 1.03, "net_spin_moment_mu_B": 0, "new_bonds_angstrom": {"Zn6–H254": 1.65, "Zn16–H254": 1.81, "Zn22–H254": 1.89, "Al147–O216": 2.12}}]}}], "agreement_of_the_functionals": {"formation_energies_of_one_sign": "3 of 3"}, "run_times": ["r²SCAN relaxation in our DFT code (253 atoms): 73 s on 16 vCPUs (AMD EPYC).", "search of the defect's forms with the learned potential PET-MAD, 2 runs (254 atoms): 615 to 650 s each on 16 vCPUs (Intel Xeon).", "r²SCAN single point with a search for lower states in our DFT code, 2 runs (253 to 254 atoms): 106 to 241 s each on 16 vCPUs (AMD EPYC, Intel Xeon 6975P-C).", "r²SCAN rough single points on the proposed forms in our DFT code, 5 runs (254 atoms): 112 to 159 s each on 16 vCPUs (AMD EPYC 9755, Intel Xeon 6975P-C).", "r²SCAN relaxation in our DFT code, 28 runs (253 to 254 atoms): 10 to 16 s each on one H100.", "relaxations with a learned potential, and not DFT, 6 runs (254 atoms): 9 to 30 s each on one shared H100.", "r²SCAN single point with a search for lower states in our DFT code, 2 runs (254 atoms): 12 s each on one H100.", "HSE06 relaxation in our DFT code (253 atoms): 286 s on 16 vCPUs (AMD EPYC).", "HSE06 single point with a search for lower states in our DFT code (253 atoms): 45 s on one H200.", "HSE06 relaxation in our DFT code, 7 runs (254 to 507 atoms): 14 to 86 s each on one H100.", "HSE06 single point with a search for lower states in our DFT code, 5 runs (254 atoms): 34 to 67 s each on one H100.", "HISS single point with a search for lower states in our DFT code, 3 runs (254 atoms): 47 to 48 s each on one H100.", "HISS single point with a search for lower states in our DFT code (253 atoms): 56 s on one H200.", "TASK single point with a search for lower states in our DFT code, 3 runs (254 atoms): 12 to 13 s each on one H100.", "TASK single point with a search for lower states in our DFT code (253 atoms): 144 s on 16 vCPUs (AMD EPYC).", "HSE06 relaxation in our DFT code (506 atoms): 1,159 s on 60 vCPUs (Intel Xeon)."]}